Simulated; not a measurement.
{"formula": "Tl2U3O8(TeO3)2", "space_group": "P-1", "property": "band gap", "method": {"name": "HSE06, without phonons or spin–orbit coupling, but for the values that name the coupling", "program": "dft", "known_error": ""}, "notes": ["The change that spin–orbit coupling makes to the gap is from HSE06 made self-consistent with it.", "Coordinates of k are in the reciprocal axes of the conventional cell."], "structure": {"cell": {"a": 7.004, "b": 7.154, "c": 8.122, "alpha": 105.92, "beta": 101.57, "gamma": 99}, "sites": [["Tl", "2i", 0.2963, 0.6136, 0.1654], ["U", "1a", 0, 0, 0], ["U", "2i", 0.3978, 0.8296, 0.7634], ["Te", "2i", 0.1601, 0.318, 0.4843], ["O", "2i", 0.0398, 0.2183, 0.9255], ["O", "2i", 0.0361, 0.7951, 0.7338], ["O", "2i", 0.1961, 0.5854, 0.4877], ["O", "2i", 0.3191, 0.9888, 0.0261], ["O", "2i", 0.3605, 0.2567, 0.372], ["O", "2i", 0.3816, 0.0352, 0.6753], ["O", "2i", 0.3977, 0.6093, 0.8383]], "relaxed_in": "r²SCAN", "starting_structure": "a guess, made by putting other elements into another crystal's structure, and relaxing or resizing it with learned potentials"}, "values": {"band_gap_eV": 3.81, "gap_type": "indirect", "valence_top_at": "zone-boundary point k = (0, 0.5, −0.5)", "conduction_bottom_at": "zone-boundary point k = (0.5, 0, −0.5)", "least_direct_gap_eV": 3.88, "least_direct_gap_at": "zone-boundary point k = (0.5, −0.5, 0)", "band_gap_with_spin_orbit_eV": 3.48, "least_direct_gap_with_spin_orbit_eV": 3.58}, "ground_state": {"method": "r²SCAN", "program": "dft", "energy_above_hull_meV_per_atom": 0, "band_gap_eV": 2.23, "band_gap_with_spin_orbit_eV": 1.88, "magnetic_order": "none"}, "notes_on_the_results": {"notes": ["A uranyl group also absorbs light from about 2.5 eV (Skrodzki et al., 2018, Sci. Rep. 8, 11629), by an excitation within the group, which a band gap leaves out."]}, "run_times": {"this_property": ["HSE06 single point with band energies (21 atoms, 36 k-points, bands at 7 k-points): 1.7 min on 32 vCPUs (AMD EPYC).", "HSE06 single point with band energies (21 atoms, 12 k-points, bands at 4 k-points): 2.7 min on 16 vCPUs (Intel Xeon).", "HSE06+SOC single point with band energies (21 atoms, 12 k-points, bands at 4 k-points): 5.4 min on 32 vCPUs (AMD EPYC).", "Together these used 4.5 vCPU-hours."]}}